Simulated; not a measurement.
{"formula": "Ba6Mg7F26", "space_group": "Immm", "property": "band gap", "method": {"name": "HSE06, without phonons or spin–orbit coupling, but for the values that name the coupling", "program": "dft"}, "values": {"band_gap_eV": 9.32, "gap_type": "direct", "valence_top_at": "Γ", "conduction_bottom_at": "Γ", "least_direct_gap_eV": 9.32, "band_gap_with_spin_orbit_eV": 9.31}, "structure": {"cell": {"a": 5.834, "b": 12.132, "c": 15.038}, "sites": [["Ba", "4i", 0, 0, 0.1468], ["Ba", "8l", 0, 0.2395, 0.351], ["Mg", "2b", 0, 0.5, 0.5], ["Mg", "4f", 0.2532, 0.5, 0], ["Mg", "4g", 0, 0.2323, 0], ["Mg", "4j", 0.5, 0, 0.2789], ["F", "4i", 0, 0, 0.4113], ["F", "4j", 0.5, 0, 0.1303], ["F", "4j", 0.5, 0, 0.4108], ["F", "8l", 0, 0.2193, 0.1274], ["F", "8n", 0.2507, 0.1123, 0], ["F", "8n", 0.2562, 0.3367, 0], ["F", "16o", 0.2322, 0.3865, 0.2421]], "relaxed_in": "r²SCAN", "starting_structure": "a calculated one from the Materials Project"}, "ground_state": {"method": "r²SCAN", "program": "dft", "energy_above_hull_meV_per_atom": 1, "band_gap_eV": 8.07, "magnetic_order": "none"}, "notes_on_the_results": {"notes": ["The gap with spin–orbit coupling is HSE06's, less the 0.01 eV that the coupling takes from the gap in r²SCAN on this structure."], "on_the_method": {"known_error": "In our tests on 19 halides to which it gave over 6 eV, HSE06 was 2 eV narrower than the measured gap on average."}}, "run_times": {"this_property": ["HSE06 single point with band energies (39 atoms, 16 k-points, bands at 4 k-points): 44 s on 16 vCPUs (AMD EPYC).", "r²SCAN+SOC single point with band energies (39 atoms, 24 k-points, with a search for the band edges over many further k-points): 47 s on 16 vCPUs (AMD EPYC).", "Together these used 24 vCPU-minutes.", "Of these, the runs added for a study of the band edges with spin–orbit coupling (methods run: r²SCAN+SOC) used 13 vCPU-minutes.", "A calculation may also rest on runs that weren't added for it."]}}